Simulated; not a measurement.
{"formula": "SrMg2Ag3", "space_group": "P6/mmm", "property": "Bader charges", "method": {"name": "r²SCAN, with Bader's analysis of the density", "program": "our DFT code", "known_error": "In our tests on over 100 crystals, our DFT code's and VASP's mean charges of an element differed by 0.01 e in the median, and by about 0.3 e at most, in perchlorates, where our DFT code's match a calculation with all the electrons."}, "notes": ["A Bader charge is not an oxidation state: in a salt it's usually smaller, and in an alloy it also counts how the atoms share the space.", "Our own script averages the atoms' charges, and gives any maximum of the density on a bond between two like atoms of a non-metal or metalloid to those atoms.", "Electrons between the atoms, as in an electride, count as an atom's unless the density has a maximum there."], "values": {"mean_charges_e": {"Sr": 1.34, "Mg": 1.37, "Ag": -1.36}, "mean_basin_volumes_Å3": {"Sr": 21.9, "Mg": 8.2, "Ag": 32.8}}, "structure": {"cell": {"a": 5.953, "c": 4.452}, "sites": [["Sr", "1a", 0, 0, 0], ["Mg", "2c", "1/3", "2/3", 0], ["Ag", "3g", 0.5, 0, 0.5]], "relaxed_in": "r²SCAN", "starting_structure": "a calculated one from the Alexandria database"}, "ground_state": {"method": "r²SCAN", "program": "our DFT code", "energy_above_hull_meV_per_atom": 47, "magnetic_order": "none"}, "run_times": {"this_property": ["Our DFT code, r²SCAN single point with Bader charges (6 atoms, 891 k-points): 12 s on 4 vCPUs (AMD EPYC)."]}}